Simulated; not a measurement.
{"formula": "HfPt6Ga", "space_group": "P4/mmm", "property": "relaxed structure and formation energy", "method": {"name": "r²SCAN", "program": "our DFT code", "known_error": "On alloys and other crystals with few anions or none in our tests, it missed measured formation enthalpies by 0.05 eV per atom and volumes by 1.5% on average. Its competing phases and elements may have used any of our builds. Put on one zero, their energies agreed within 0.13 meV per atom in nine of ten, but about one magnetic run in fifty ended in another state."}, "notes": ["A learned potential took the relaxation's first steps, and DFT finished it. No distortion of lower symmetry was looked for, except any that an order of spins or orbitals brings, so the crystal may be unstable against one.", "The values with spin–orbit coupling rest on a further run, with no atom moved. All the others leave it out. In our tests on six compounds, our DFT code and VASP differed by 0.01 eV per atom on average in the coupling's effect on the formation energy.", "The hull is built from a list of measured and predicted phases of these elements, in the same method. Most of those were relaxed by a learned potential and then loosely by DFT, which in a few left the potential's cell as it was.", "In our tests the cohesive energies of 22 transition metals missed by 0.4 eV per atom on average, and a compound carries its elements' errors in proportion.", "The states at the Fermi level are averaged over about 0.1 eV.", "A label such as Pt1 counts that element's sites, in the structure's order.", "The formation energy is relative to hcp Hf, fcc Pt and α-Ga.", "Our list of phases has no other structure of this formula, so none was compared."], "values": {"formation_energy_eV_per_atom": -0.826, "energy_above_hull_meV_per_atom": 0, "cohesive_energy_eV_per_atom": 6.24, "band_gap_eV": 0.0, "states_at_fermi_level_per_eV_per_atom": 0.5, "unenhanced_sommerfeld_coefficient_mJ_per_K2_per_mol_of_atoms": 1.18, "density_g_per_cm3": 18.98, "volume_Å3_per_atom": 15.52, "magnetic_order": "none", "formation_energy_with_spin_orbit_eV_per_atom": -0.796, "band_gap_with_spin_orbit_eV": 0.0, "states_at_fermi_level_with_spin_orbit_per_eV_per_atom": 0.48, "dimensions_of_bonding": 3, "is_polar": false, "nearest_neighbours_Å": {"Pt–Ga": 2.78, "Pt–Pt": 2.78, "Hf–Pt": 2.81}, "neighbours": {"Hf": "12 Pt at 2.81 Å [cuboctahedron]", "Pt1": "4 Hf at 2.81 Å and 8 Pt at 2.81 Å [cuboctahedron]", "Pt2": "8 Pt at 2.78 Å and 4 Ga at 2.81 Å [cuboctahedron]", "Pt3": "8 Pt (2 at 2.78 and 6 at 2.81 Å), 2 Ga at 2.78 Å and 2 Hf at 2.81 Å [cuboctahedron]", "Ga": "12 Pt (8 at 2.78 and 4 at 2.81 Å) [cuboctahedron]"}, "shortest_distances_of_other_pairs_Å": {"Hf–Ga": 3.94, "Hf–Hf": 3.97, "Ga–Ga": 3.97}, "lowest_mixture_of_other_formulas": [{"formula": "Hf2Pt9Ga", "space_group": "P4/mmm", "share_of_atoms": 0.75, "formation_energy_eV_per_atom": -0.939, "structure_is_from": "Alexandria"}, {"formula": "Pt3Ga", "space_group": "P4/mbm", "share_of_atoms": 0.25, "formation_energy_eV_per_atom": -0.48, "structure_is_from": "the Materials Project"}], "energy_above_that_mixture_meV_per_atom": -2}, "structure": {"cell": {"a": 3.969, "c": 7.883}, "sites": [["Hf", "1a", 0, 0, 0], ["Pt", "1c", 0.5, 0.5, 0], ["Pt", "1d", 0.5, 0.5, 0.5], ["Pt", "4i", 0, 0.5, 0.2526], ["Ga", "1b", 0, 0, 0.5]], "relaxed_in": "r²SCAN", "before_relaxation": {"source": "a calculated one from the Alexandria database", "space_group": "P4/mmm", "cell": {"a": 3.998, "c": 7.948}, "sites": [["Hf", "1a", 0, 0, 0], ["Pt", "1c", 0.5, 0.5, 0], ["Pt", "1d", 0.5, 0.5, 0.5], ["Pt", "4i", 0, 0.5, 0.2517], ["Ga", "1b", 0, 0, 0.5]]}}, "notes_on_the_results": {"notes": ["The relaxed crystal is itself among the listed phases, one from Alexandria.", "No lower state came from starting with parallel spins."]}, "run_times": {"relaxation_and_ground_state": ["The learned potential PET-MAD, first guess at the structure, which DFT may not use (8 atoms): 15 s on 4 vCPUs (AMD EPYC).", "Our DFT code, r²SCAN single point, 5 runs (8 atoms): from 10 s (64 k-points, spin-polarised) to 17 s (810 k-points) on 4 vCPUs (AMD EPYC), summing to 67 s.", "Our DFT code, r²SCAN relaxation (8 atoms, 294 k-points, 4 steps): 18 s on 4 vCPUs (AMD EPYC).", "Our DFT code, r²SCAN single point with band energies (8 atoms, 384 k-points, bands at 178 k-points): 26 s on 4 vCPUs (AMD EPYC).", "Our DFT code, r²SCAN single point with density of states (8 atoms, 144 k-points, 1,152-point k-mesh for the density of states): 15 s on 4 vCPUs (AMD EPYC).", "Our DFT code, r²SCAN+SOC single point with density of states (8 atoms, 144 k-points, 1,152-point k-mesh for the density of states): 18 s on 16 vCPUs (AMD EPYC).", "Together these used 14 vCPU-minutes."]}}